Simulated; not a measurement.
{"material": "amorphous Y₀.₇Zr₀.₃O₁.₆₅ on 4H-SiC", "family": "amorphous insulators on GaN and silicon carbide", "design": {"channel": "4H-SiC", "host": "Y", "guest": "Zr", "share": 0.3, "nitrogen": 0}, "what": "one periodic stack of partly crystallised Y₀.₇Zr₀.₃O₁.₆₅ and 4H-SiC(0001), with two interfaces", "formula": "Y24Zr10C120H24O68Si120", "method": "Quenched from the melt with the learned potential PET-MAD, and partly relaxed in r²SCAN with the channel's inner planes held. The barriers use this stack's line-up, HSE06 edges for the channel, and dielectric-dependent PBE0 edges for the vibrating glass. The channel is two mirrored halves, whose backs are capped with hydrogen and face each other across a gap.", "check_against_measurements": {"summary": "Barriers for holes were compared with 18 photoemission values from three groups, mostly of simple oxides on GaN. A change of insulator within one group's values was 0.63 eV off, against 1.03 eV for predicting no change, but among the metal oxides alone it was hardly better than predicting no change. Barriers for electrons failed the same check (1.6 eV off, no better than no change), and oxynitrides, the interface's own dipole and the other properties are unchecked.", "properties": {"barrier for holes": {"bar": "missed, with an error in a change of 0.63 eV, where 0.5 was allowed and predicting no change gives 1.03", "least_change_taken_as_resolved": "0.65 eV"}}, "failed": {"barrier for electrons": "an error in a change of 1.63 eV, against a bar of 0.50 and 1.60 for predicting no change"}}, "known_limit": "Against 12 measured cases on GaN and SiC, ten of this method's conduction edges were within about 0.8 eV, as often high as low. MgO's was about 3 eV too low, and that of an oxide of Al and Ti 1.5 eV too high. So a change in the barrier for electrons between insulators was no better than predicting none.", "caveats": ["By our own rule, a cell is partly crystallised if its cations' strongest Bragg peak is over half a perfect crystal's. Glassy ones have 0.15 to 0.4 of it, and some lie between.", "The hybrid's gaps of these glasses can miss those of real films by about 2 eV either way. Silica's is 9.9 eV against a measured 8.9 (Afanas'ev and Stesmans, 2000), and MgO's barriers on GaN are 2.3 eV for holes and 0.1 for electrons, against a measured 1.2 and 2.8 (Supardan and colleagues, 2019)."], "caution": "Some of these results are doubtful; see the notes after them.", "quench_ps": 13.8, "partly_crystallised": true, "strongest_bragg_peak_of_the_cations": 0.567, "barriers_ev": {"electrons": 0.004, "holes": 2.89}, "r2scan_gap_at_one_k_point_ev": 2.208, "largest_force_left_ev_angstrom": 0.071, "structure_from_learned_potential": {"lattice_angstrom": [[9.228, 5.328, 0.0], [-9.228, 5.328, 0.0], [0.0, 0.0, 44.532]], "sites_fractional": [["Si", 0.9986, 0.5008, 0.6155], ["Si", 0.1714, 0.833, 0.6157], ["Si", 0.0053, 0.0015, 0.6155], ["Si", 0.1637, 0.3313, 0.6163], ["Si", 0.331, 0.664, 0.6156], ["Si", 0.3328, 0.1694, 0.6136], ["Si", 0.5073, 0.5086, 0.6156], ["Si", 0.6678, 0.8412, 0.6149], ["Si", 0.5, 0.0067, 0.6153], ["Si", 0.6643, 0.3373, 0.6161], ["Si", 0.8373, 0.6741, 0.617], ["Si", 0.8333, 0.1731, 0.6161], ["C", 0.1666, 0.6657, 0.6013], ["C", 0.3332, 0.0019, 0.6007], ["C", 0.1661, 0.1688, 0.6008], ["C", 0.334, 0.4989, 0.6023], ["C", 0.4975, 0.8358, 0.6018], ["C", 0.501, 0.3386, 0.6013], ["C", 0.6714, 0.674, 0.6014], ["C", 0.8376, 0.0063, 0.6022], ["C", 0.6672, 0.1715, 0.6015], ["C", 0.8322, 0.5042, 0.6023], ["C", 0.004, 0.8349, 0.6018], ["C", 0.0007, 0.3355, 0.6014], ["Si", 0.1666, 0.6664, 0.559], ["Si", 0.3331, 0.9999, 0.5586], ["Si", 0.1661, 0.167, 0.5587], ["Si", 0.3332, 0.4994, 0.5593], ["Si", 0.4992, 0.8337, 0.5591], ["Si", 0.5005, 0.3346, 0.5589], ["Si", 0.6678, 0.6679, 0.559], ["Si", 0.8343, 0.0014, 0.5593], ["Si", 0.6669, 0.1676, 0.559], ["Si", 0.8329, 0.5009, 0.5594], ["Si", 0.0005, 0.8333, 0.5592], ["Si", 0.0001, 0.3335, 0.559], ["C", 0.1667, 0.5, 0.5448], ["C", 0.3333, 0.8333, 0.5448], ["C", 0.1667, 1.0, 0.5448], ["C", 0.3333, 0.3333, 0.5448], ["C", 0.5, 0.6667, 0.5448], ["C", 0.5, 0.1667, 0.5448], ["C", 0.6667, 0.5, 0.5448], ["C", 0.8333, 0.8333, 0.5448], ["C", 0.6667, 1.0, 0.5448], ["C", 0.8333, 0.3333, 0.5448], ["C", 0.0, 0.6667, 0.5448], ["C", 0.0, 0.1667, 0.5448], ["Si", 0.1667, 0.5, 0.5023], ["Si", 0.3333, 0.8333, 0.5023], ["Si", 0.1667, 1.0, 0.5023], ["Si", 0.3333, 0.3333, 0.5023], ["Si", 0.5, 0.6667, 0.5023], ["Si", 0.5, 0.1667, 0.5023], ["Si", 0.6667, 0.5, 0.5023], ["Si", 0.8333, 0.8333, 0.5023], ["Si", 0.6667, 1.0, 0.5023], ["Si", 0.8333, 0.3333, 0.5023], ["Si", 0.0, 0.6667, 0.5023], ["Si", 0.0, 0.1667, 0.5023], ["C", 0.1667, 0.6667, 0.4881], ["C", 0.3333, 0.0, 0.4881], ["C", 0.1667, 0.1667, 0.4881], ["C", 0.3333, 0.5, 0.4881], ["C", 0.5, 0.8333, 0.4881], ["C", 0.5, 0.3333, 0.4881], ["C", 0.6667, 0.6667, 0.4881], ["C", 0.8333, 0.0, 0.4881], ["C", 0.6667, 0.1667, 0.4881], ["C", 0.8333, 0.5, 0.4881], ["C", 0.0, 0.8333, 0.4881], ["C", 0.0, 0.3333, 0.4881], ["Si", 0.1667, 0.6667, 0.4457], ["Si", 0.3333, 0.0, 0.4457], ["Si", 0.1667, 0.1667, 0.4457], ["Si", 0.3333, 0.5, 0.4457], ["Si", 0.5, 0.8333, 0.4457], ["Si", 0.5, 0.3333, 0.4457], ["Si", 0.6667, 0.6667, 0.4457], ["Si", 0.8333, 0.0, 0.4457], ["Si", 0.6667, 0.1667, 0.4457], ["Si", 0.8333, 0.5, 0.4457], ["Si", 0.0, 0.8333, 0.4457], ["Si", 0.0, 0.3333, 0.4457], ["C", 1.0, 0.5, 0.4317], ["C", 0.1667, 0.8333, 0.4317], ["C", 0.0, 0.0, 0.4317], ["C", 0.1667, 0.3333, 0.4317], ["C", 0.3333, 0.6667, 0.4317], ["C", 0.3333, 0.1667, 0.4317], ["C", 0.5, 0.5, 0.4317], ["C", 0.6667, 0.8333, 0.4317], ["C", 0.5, 1.0, 0.4317], ["C", 0.6667, 0.3333, 0.4317], ["C", 0.8333, 0.6667, 0.4317], ["C", 0.8333, 0.1667, 0.4317], ["Si", 1.0, 0.5, 0.3892], ["Si", 0.1667, 0.8333, 0.3892], ["Si", 0.0, 0.0, 0.3892], ["Si", 0.1667, 0.3333, 0.3892], ["Si", 0.3333, 0.6667, 0.3892], ["Si", 0.3333, 0.1667, 0.3892], ["Si", 0.5, 0.5, 0.3892], ["Si", 0.6667, 0.8333, 0.3892], ["Si", 0.5, 1.0, 0.3892], ["Si", 0.6667, 0.3333, 0.3892], ["Si", 0.8333, 0.6667, 0.3892], ["Si", 0.8333, 0.1667, 0.3892], ["C", 0.1667, 0.6667, 0.3751], ["C", 0.3333, 0.0, 0.3751], ["C", 0.1667, 0.1667, 0.3751], ["C", 0.3333, 0.5, 0.3751], ["C", 0.5, 0.8333, 0.3751], ["C", 0.5, 0.3333, 0.3751], ["C", 0.6667, 0.6667, 0.3751], ["C", 0.8333, 0.0, 0.3751], ["C", 0.6667, 0.1667, 0.3751], ["C", 0.8333, 0.5, 0.3751], ["C", 0.0, 0.8333, 0.3751], ["C", 0.0, 0.3333, 0.3751], ["H", 0.1667, 0.6667, 0.351], ["H", 0.3333, 0.0, 0.351], ["H", 0.1667, 0.1667, 0.351], ["H", 0.3333, 0.5, 0.351], ["H", 0.5, 0.8333, 0.351], ["H", 0.5, 0.3333, 0.351], ["H", 0.6667, 0.6667, 0.351], ["H", 0.8333, 0.0, 0.351], ["H", 0.6667, 0.1667, 0.351], ["H", 0.8333, 0.5, 0.351], ["H", 0.0, 0.8333, 0.351], ["H", 0.0, 0.3333, 0.351], ["Si", 0.0004, 0.5014, 0.0005], ["Si", 0.1675, 0.8357, 0.0008], ["Si", 0.004, 0.002, 0.9981], ["Si", 0.1618, 0.3314, 0.9991], ["Si", 0.3349, 0.6696, 0.9996], ["Si", 0.3332, 0.1716, 0.9994], ["Si", 0.4991, 0.5023, 0.9996], ["Si", 0.6701, 0.8429, 0.9997], ["Si", 0.4973, 0.0062, 0.0002], ["Si", 0.6625, 0.3336, 0.9994], ["Si", 0.8362, 0.6638, 0.9992], ["Si", 0.831, 0.1744, 0.9991], ["C", 0.1682, 0.6687, 0.0139], ["C", 0.3309, 0.0034, 0.0145], ["C", 0.1655, 0.1678, 0.0138], ["C", 0.3315, 0.5011, 0.0132], ["C", 0.5004, 0.8368, 0.0134], ["C", 0.4989, 0.3369, 0.014], ["C", 0.6689, 0.6713, 0.0125], ["C", 0.8375, 0.0066, 0.0127], ["C", 0.6646, 0.1691, 0.0144], ["C", 0.8329, 0.4989, 0.0143], ["C", 0.9994, 0.8339, 0.0134], ["C", 0.9993, 0.3358, 0.0141], ["Si", 0.1671, 0.6669, 0.0566], ["Si", 0.3329, 0.0009, 0.0566], ["Si", 0.1663, 0.1667, 0.0561], ["Si", 0.3329, 0.4999, 0.0561], ["Si", 0.5002, 0.8338, 0.0562], ["Si", 0.4997, 0.3338, 0.0563], ["Si", 0.6672, 0.6675, 0.0559], ["Si", 0.8345, 0.0014, 0.0558], ["Si", 0.6665, 0.1672, 0.0564], ["Si", 0.8332, 0.4996, 0.0565], ["Si", 0.9998, 0.8337, 0.0562], ["Si", 0.9996, 0.3335, 0.0564], ["C", 0.1667, 0.5, 0.0706], ["C", 0.3333, 0.8333, 0.0706], ["C", 0.1667, 1.0, 0.0706], ["C", 0.3333, 0.3333, 0.0706], ["C", 0.5, 0.6667, 0.0706], ["C", 0.5, 0.1667, 0.0706], ["C", 0.6667, 0.5, 0.0706], ["C", 0.8333, 0.8333, 0.0706], ["C", 0.6667, 1.0, 0.0706], ["C", 0.8333, 0.3333, 0.0706], ["C", 0.0, 0.6667, 0.0706], ["C", 0.0, 0.1667, 0.0706], ["Si", 0.1667, 0.5, 0.1131], ["Si", 0.3333, 0.8333, 0.1131], ["Si", 0.1667, 1.0, 0.1131], ["Si", 0.3333, 0.3333, 0.1131], ["Si", 0.5, 0.6667, 0.1131], ["Si", 0.5, 0.1667, 0.1131], ["Si", 0.6667, 0.5, 0.1131], ["Si", 0.8333, 0.8333, 0.1131], ["Si", 0.6667, 1.0, 0.1131], ["Si", 0.8333, 0.3333, 0.1131], ["Si", 0.0, 0.6667, 0.1131], ["Si", 0.0, 0.1667, 0.1131], ["C", 0.1667, 0.6667, 0.1272], ["C", 0.3333, 0.0, 0.1272], ["C", 0.1667, 0.1667, 0.1272], ["C", 0.3333, 0.5, 0.1272], ["C", 0.5, 0.8333, 0.1272], ["C", 0.5, 0.3333, 0.1272], ["C", 0.6667, 0.6667, 0.1272], ["C", 0.8333, 0.0, 0.1272], ["C", 0.6667, 0.1667, 0.1272], ["C", 0.8333, 0.5, 0.1272], ["C", 0.0, 0.8333, 0.1272], ["C", 0.0, 0.3333, 0.1272], ["Si", 0.1667, 0.6667, 0.1696], ["Si", 0.3333, 0.0, 0.1696], ["Si", 0.1667, 0.1667, 0.1696], ["Si", 0.3333, 0.5, 0.1696], ["Si", 0.5, 0.8333, 0.1696], ["Si", 0.5, 0.3333, 0.1696], ["Si", 0.6667, 0.6667, 0.1696], ["Si", 0.8333, 0.0, 0.1696], ["Si", 0.6667, 0.1667, 0.1696], ["Si", 0.8333, 0.5, 0.1696], ["Si", 0.0, 0.8333, 0.1696], ["Si", 0.0, 0.3333, 0.1696], ["C", 1.0, 0.5, 0.1836], ["C", 0.1667, 0.8333, 0.1836], ["C", 0.0, 0.0, 0.1836], ["C", 0.1667, 0.3333, 0.1836], ["C", 0.3333, 0.6667, 0.1836], ["C", 0.3333, 0.1667, 0.1836], ["C", 0.5, 0.5, 0.1836], ["C", 0.6667, 0.8333, 0.1836], ["C", 0.5, 1.0, 0.1836], ["C", 0.6667, 0.3333, 0.1836], ["C", 0.8333, 0.6667, 0.1836], ["C", 0.8333, 0.1667, 0.1836], ["Si", 1.0, 0.5, 0.2262], ["Si", 0.1667, 0.8333, 0.2262], ["Si", 0.0, 0.0, 0.2262], ["Si", 0.1667, 0.3333, 0.2262], ["Si", 0.3333, 0.6667, 0.2262], ["Si", 0.3333, 0.1667, 0.2262], ["Si", 0.5, 0.5, 0.2262], ["Si", 0.6667, 0.8333, 0.2262], ["Si", 0.5, 1.0, 0.2262], ["Si", 0.6667, 0.3333, 0.2262], ["Si", 0.8333, 0.6667, 0.2262], ["Si", 0.8333, 0.1667, 0.2262], ["C", 0.1667, 0.6667, 0.2403], ["C", 0.3333, 0.0, 0.2403], ["C", 0.1667, 0.1667, 0.2403], ["C", 0.3333, 0.5, 0.2403], ["C", 0.5, 0.8333, 0.2403], ["C", 0.5, 0.3333, 0.2403], ["C", 0.6667, 0.6667, 0.2403], ["C", 0.8333, 0.0, 0.2403], ["C", 0.6667, 0.1667, 0.2403], ["C", 0.8333, 0.5, 0.2403], ["C", 0.0, 0.8333, 0.2403], ["C", 0.0, 0.3333, 0.2403], ["H", 0.1667, 0.6667, 0.2644], ["H", 0.3333, 0.0, 0.2644], ["H", 0.1667, 0.1667, 0.2644], ["H", 0.3333, 0.5, 0.2644], ["H", 0.5, 0.8333, 0.2644], ["H", 0.5, 0.3333, 0.2644], ["H", 0.6667, 0.6667, 0.2644], ["H", 0.8333, 0.0, 0.2644], ["H", 0.6667, 0.1667, 0.2644], ["H", 0.8333, 0.5, 0.2644], ["H", 0.0, 0.8333, 0.2644], ["H", 0.0, 0.3333, 0.2644], ["O", 0.1233, 0.9381, 0.8814], ["O", 0.3063, 0.852, 0.9093], ["Y", 0.6875, 0.6782, 0.8101], ["Y", 0.8332, 0.5962, 0.7474], ["O", 0.502, 0.9132, 0.8493], ["Y", 0.253, 0.8161, 0.8589], ["O", 0.1528, 0.3237, 0.9627], ["O", 0.8446, 0.0774, 0.8403], ["O", 0.4673, 0.465, 0.7807], ["O", 0.017, 0.7045, 0.8451], ["O", 0.292, 0.8817, 0.8067], ["O", 0.3886, 0.3104, 0.7061], ["O", 0.4716, 0.9198, 0.7544], ["O", 0.8348, 0.1887, 0.6531], ["Zr", 0.829, 0.3633, 0.6817], ["O", 0.0079, 0.5109, 0.963], ["O", 0.6683, 0.8522, 0.6512], ["O", 0.6546, 0.3346, 0.6534], ["O", 0.6297, 0.1991, 0.7031], ["O", 0.6872, 0.0174, 0.8999], ["Zr", 0.4882, 0.9126, 0.8021], ["Y", 0.8942, 0.0806, 0.9319], ["O", 0.5096, 0.5508, 0.8449], ["Y", 0.3133, 0.4993, 0.8152], ["Y", 0.6864, 0.684, 0.9378], ["O", 0.6246, 0.128, 0.801], ["O", 0.4982, 0.5117, 0.9625], ["O", 0.3733, 0.3195, 0.8987], ["Y", 0.6533, 0.8373, 0.8719], ["O", 0.846, 0.8645, 0.9044], ["Y", 0.8176, 0.4339, 0.9314], ["O", 0.3289, 0.1731, 0.9629], ["O", 0.0501, 0.6116, 0.7712], ["O", 0.8295, 0.1882, 0.9627], ["O", 0.8433, 0.6947, 0.6547], ["Y", 0.2643, 0.9355, 0.757], ["Y", 0.2825, 0.2886, 0.7505], ["O", 0.0519, 0.0691, 0.7899], ["O", 0.8395, 0.0913, 0.766], ["O", 0.5215, 0.6881, 0.9072], ["Zr", 0.6905, 0.7207, 0.6815], ["O", 0.9105, 0.2734, 0.7124], ["Y", 0.3157, 0.4436, 0.9307], ["Y", 0.5744, 0.312, 0.7945], ["O", 0.0358, 0.8444, 0.7394], ["O", 0.3041, 0.9745, 0.7046], ["Y", 0.0552, 0.8594, 0.6856], ["O", 0.3809, 0.1613, 0.7666], ["Y", 0.5233, 0.6639, 0.7468], ["Zr", 0.9202, 0.7436, 0.8812], ["Zr", 0.5385, 0.422, 0.8734], ["O", 0.1294, 0.376, 0.7798], ["Y", 0.5125, 0.8846, 0.9321], ["Y", 0.2136, 0.0083, 0.933], ["Y", 0.6986, 0.1684, 0.8564], ["O", 0.1924, 0.5319, 0.9069], ["Zr", 0.4477, 0.1824, 0.6854], ["O", 0.7865, 0.5467, 0.8023], ["Y", 0.3405, 0.4715, 0.6813], ["O", 0.6768, 0.8595, 0.962], ["O", 0.8374, 0.6477, 0.9626], ["O", 0.1876, 0.5918, 0.8375], ["O", 0.5691, 0.2885, 0.8471], ["O", 0.5002, 0.7261, 0.7973], ["O", 0.1819, 0.8251, 0.6525], ["O", 0.155, 0.3196, 0.6538], ["O", 0.0142, 0.0001, 0.9606], ["O", 0.1428, 0.2883, 0.8369], ["Y", 0.0673, 0.4618, 0.7393], ["O", 0.6574, 0.3343, 0.9633], ["O", 0.8366, 0.3293, 0.8894], ["O", 0.9355, 0.5411, 0.7101], ["O", 0.1676, 0.8308, 0.9634], ["O", 0.7614, 0.7738, 0.766], ["O", 0.9823, 0.4882, 0.6517], ["O", 0.4871, 0.0097, 0.9641], ["O", 0.334, 0.6732, 0.9616], ["O", 0.8558, 0.899, 0.7034], ["O", 0.5125, 0.73, 0.7008], ["O", 0.7293, 0.3593, 0.7583], ["Y", 0.9668, 0.132, 0.6829], ["Zr", 0.965, 0.1993, 0.8026], ["O", 0.719, 0.5515, 0.8981], ["O", 0.9078, 0.3508, 0.8254], ["O", 0.284, 0.4983, 0.7282], ["Y", 0.3967, 0.8398, 0.6809], ["Y", 0.6846, 0.1479, 0.7463], ["Y", 0.0401, 0.0731, 0.8598], ["O", 0.6583, 0.5972, 0.7187], ["O", 0.0857, 0.1377, 0.7251], ["O", 0.0018, 0.6484, 0.9085], ["O", 0.4948, 0.0174, 0.652], ["Y", 0.0516, 0.3897, 0.8724], ["O", 0.8207, 0.8039, 0.8472], ["O", 0.3236, 0.6504, 0.6526], ["O", 0.5276, 0.5324, 0.6527], ["Zr", 0.9858, 0.5591, 0.8133], ["Zr", 0.1644, 0.6663, 0.9346], ["Zr", 0.9389, 0.9682, 0.7514], ["O", 0.3333, 0.1714, 0.6499], ["O", 0.0209, 0.0014, 0.6524], ["O", 0.0476, 0.202, 0.8964]]}, "structure_after_r2scan": {"lattice_angstrom": [[9.228, 5.328, 0.0], [-9.228, 5.328, 0.0], [0.0, 0.0, 44.532]], "sites_fractional": [["Si", 0.9963, 0.4962, 0.6157], ["Si", 0.1696, 0.8291, 0.6154], ["Si", 0.0037, 0.9963, 0.615], ["Si", 0.1607, 0.3261, 0.6162], ["Si", 0.3282, 0.6585, 0.6158], ["Si", 0.3311, 0.1653, 0.6141], ["Si", 0.505, 0.503, 0.6153], ["Si", 0.6649, 0.8363, 0.6158], ["Si", 0.4978, 0.0022, 0.6152], ["Si", 0.663, 0.3322, 0.6162], ["Si", 0.8361, 0.6695, 0.6166], ["Si", 0.832, 0.1681, 0.6156], ["C", 0.1646, 0.6614, 0.6014], ["C", 0.3319, 0.999, 0.6007], ["C", 0.1648, 0.1647, 0.6008], ["C", 0.3321, 0.4946, 0.6024], ["C", 0.4959, 0.8317, 0.6022], ["C", 0.4997, 0.334, 0.6015], ["C", 0.6695, 0.6703, 0.6017], ["C", 0.835, 0.0009, 0.6024], ["C", 0.6658, 0.1671, 0.6016], ["C", 0.8304, 0.4999, 0.6024], ["C", 0.0023, 0.8306, 0.6014], ["C", 0.999, 0.3319, 0.6013], ["Si", 0.1662, 0.6655, 0.559], ["Si", 0.3328, 0.9995, 0.5587], ["Si", 0.1661, 0.1664, 0.5587], ["Si", 0.3327, 0.4985, 0.5593], ["Si", 0.4989, 0.8329, 0.5593], ["Si", 0.5003, 0.3336, 0.5589], ["Si", 0.6675, 0.6674, 0.5591], ["Si", 0.8338, 0.0003, 0.5593], ["Si", 0.6666, 0.1669, 0.559], ["Si", 0.8325, 0.5001, 0.5594], ["Si", 0.0004, 0.8325, 0.559], ["Si", 1.0, 0.333, 0.559], ["C", 0.1667, 0.5, 0.5448], ["C", 0.3333, 0.8333, 0.5448], ["C", 0.1667, 1.0, 0.5448], ["C", 0.3333, 0.3333, 0.5448], ["C", 0.5, 0.6667, 0.5448], ["C", 0.5, 0.1667, 0.5448], ["C", 0.6667, 0.5, 0.5448], ["C", 0.8333, 0.8333, 0.5448], ["C", 0.6667, 1.0, 0.5448], ["C", 0.8333, 0.3333, 0.5448], ["C", 0.0, 0.6667, 0.5448], ["C", 0.0, 0.1667, 0.5448], ["Si", 0.1667, 0.5, 0.5023], ["Si", 0.3333, 0.8333, 0.5023], ["Si", 0.1667, 1.0, 0.5023], ["Si", 0.3333, 0.3333, 0.5023], ["Si", 0.5, 0.6667, 0.5023], ["Si", 0.5, 0.1667, 0.5023], ["Si", 0.6667, 0.5, 0.5023], ["Si", 0.8333, 0.8333, 0.5023], ["Si", 0.6667, 1.0, 0.5023], ["Si", 0.8333, 0.3333, 0.5023], ["Si", 0.0, 0.6667, 0.5023], ["Si", 0.0, 0.1667, 0.5023], ["C", 0.1667, 0.6667, 0.4881], ["C", 0.3333, 0.0, 0.4881], ["C", 0.1667, 0.1667, 0.4881], ["C", 0.3333, 0.5, 0.4881], ["C", 0.5, 0.8333, 0.4881], ["C", 0.5, 0.3333, 0.4881], ["C", 0.6667, 0.6667, 0.4881], ["C", 0.8333, 0.0, 0.4881], ["C", 0.6667, 0.1667, 0.4881], ["C", 0.8333, 0.5, 0.4881], ["C", 0.0, 0.8333, 0.4881], ["C", 0.0, 0.3333, 0.4881], ["Si", 0.1667, 0.6667, 0.4457], ["Si", 0.3333, 0.0, 0.4457], ["Si", 0.1667, 0.1667, 0.4457], ["Si", 0.3333, 0.5, 0.4457], ["Si", 0.5, 0.8333, 0.4457], ["Si", 0.5, 0.3333, 0.4457], ["Si", 0.6667, 0.6667, 0.4457], ["Si", 0.8333, 0.0, 0.4457], ["Si", 0.6667, 0.1667, 0.4457], ["Si", 0.8333, 0.5, 0.4457], ["Si", 0.0, 0.8333, 0.4457], ["Si", 0.0, 0.3333, 0.4457], ["C", 1.0, 0.5, 0.4317], ["C", 0.1667, 0.8333, 0.4317], ["C", 0.0, 0.0, 0.4317], ["C", 0.1667, 0.3333, 0.4317], ["C", 0.3333, 0.6667, 0.4317], ["C", 0.3333, 0.1667, 0.4317], ["C", 0.5, 0.5, 0.4317], ["C", 0.6667, 0.8333, 0.4317], ["C", 0.5, 1.0, 0.4317], ["C", 0.6667, 0.3333, 0.4317], ["C", 0.8333, 0.6667, 0.4317], ["C", 0.8333, 0.1667, 0.4317], ["Si", 1.0, 0.5, 0.3892], ["Si", 0.1667, 0.8333, 0.3892], ["Si", 0.0, 0.0, 0.3892], ["Si", 0.1667, 0.3333, 0.3892], ["Si", 0.3333, 0.6667, 0.3892], ["Si", 0.3333, 0.1667, 0.3892], ["Si", 0.5, 0.5, 0.3892], ["Si", 0.6667, 0.8333, 0.3892], ["Si", 0.5, 1.0, 0.3892], ["Si", 0.6667, 0.3333, 0.3892], ["Si", 0.8333, 0.6667, 0.3892], ["Si", 0.8333, 0.1667, 0.3892], ["C", 0.1667, 0.6667, 0.3751], ["C", 0.3333, 0.0, 0.3751], ["C", 0.1667, 0.1667, 0.3751], ["C", 0.3333, 0.5, 0.3751], ["C", 0.5, 0.8333, 0.3751], ["C", 0.5, 0.3333, 0.3751], ["C", 0.6667, 0.6667, 0.3751], ["C", 0.8333, 0.0, 0.3751], ["C", 0.6667, 0.1667, 0.3751], ["C", 0.8333, 0.5, 0.3751], ["C", 0.0, 0.8333, 0.3751], ["C", 0.0, 0.3333, 0.3751], ["H", 0.1667, 0.6667, 0.351], ["H", 0.3333, 0.0, 0.351], ["H", 0.1667, 0.1667, 0.351], ["H", 0.3333, 0.5, 0.351], ["H", 0.5, 0.8333, 0.351], ["H", 0.5, 0.3333, 0.351], ["H", 0.6667, 0.6667, 0.351], ["H", 0.8333, 0.0, 0.351], ["H", 0.6667, 0.1667, 0.351], ["H", 0.8333, 0.5, 0.351], ["H", 0.0, 0.8333, 0.351], ["H", 0.0, 0.3333, 0.351], ["Si", 0.0, 0.4995, 0.0018], ["Si", 0.1681, 0.8342, 0.9999], ["Si", 0.0048, 0.0013, 0.9989], ["Si", 0.1636, 0.3307, 1.0], ["Si", 0.333, 0.6655, 0.9999], ["Si", 0.3338, 0.1688, 0.9996], ["Si", 0.4977, 0.4991, 0.0007], ["Si", 0.6698, 0.8361, 0.9991], ["Si", 0.5003, 0.0037, 0.9991], ["Si", 0.6645, 0.3358, 0.9995], ["Si", 0.8391, 0.6668, 0.0005], ["Si", 0.8326, 0.1723, 0.9988], ["C", 0.1681, 0.6679, 0.014], ["C", 0.3335, 0.0011, 0.0137], ["C", 0.1668, 0.1666, 0.0142], ["C", 0.3316, 0.4997, 0.014], ["C", 0.5012, 0.8341, 0.0128], ["C", 0.4991, 0.3343, 0.0142], ["C", 0.6685, 0.6681, 0.0132], ["C", 0.8362, 0.0037, 0.0121], ["C", 0.6663, 0.1688, 0.0136], ["C", 0.8336, 0.4993, 0.0148], ["C", 0.0029, 0.8355, 0.014], ["C", 0.9992, 0.333, 0.0144], ["Si", 0.1671, 0.6671, 0.0566], ["Si", 0.3332, 0.0002, 0.0562], ["Si", 0.1665, 0.1663, 0.0563], ["Si", 0.3327, 0.4998, 0.0564], ["Si", 0.5002, 0.8333, 0.056], ["Si", 0.4997, 0.3331, 0.0565], ["Si", 0.6669, 0.667, 0.0561], ["Si", 0.8341, 0.0009, 0.0557], ["Si", 0.6667, 0.1672, 0.0561], ["Si", 0.833, 0.4994, 0.0567], ["Si", 0.0009, 0.8342, 0.0564], ["Si", 0.9994, 0.3327, 0.0566], ["C", 0.1667, 0.5, 0.0706], ["C", 0.3333, 0.8333, 0.0706], ["C", 0.1667, 1.0, 0.0706], ["C", 0.3333, 0.3333, 0.0706], ["C", 0.5, 0.6667, 0.0706], ["C", 0.5, 0.1667, 0.0706], ["C", 0.6667, 0.5, 0.0706], ["C", 0.8333, 0.8333, 0.0706], ["C", 0.6667, 1.0, 0.0706], ["C", 0.8333, 0.3333, 0.0706], ["C", 0.0, 0.6667, 0.0706], ["C", 0.0, 0.1667, 0.0706], ["Si", 0.1667, 0.5, 0.1131], ["Si", 0.3333, 0.8333, 0.1131], ["Si", 0.1667, 1.0, 0.1131], ["Si", 0.3333, 0.3333, 0.1131], ["Si", 0.5, 0.6667, 0.1131], ["Si", 0.5, 0.1667, 0.1131], ["Si", 0.6667, 0.5, 0.1131], ["Si", 0.8333, 0.8333, 0.1131], ["Si", 0.6667, 1.0, 0.1131], ["Si", 0.8333, 0.3333, 0.1131], ["Si", 0.0, 0.6667, 0.1131], ["Si", 0.0, 0.1667, 0.1131], ["C", 0.1667, 0.6667, 0.1272], ["C", 0.3333, 0.0, 0.1272], ["C", 0.1667, 0.1667, 0.1272], ["C", 0.3333, 0.5, 0.1272], ["C", 0.5, 0.8333, 0.1272], ["C", 0.5, 0.3333, 0.1272], ["C", 0.6667, 0.6667, 0.1272], ["C", 0.8333, 0.0, 0.1272], ["C", 0.6667, 0.1667, 0.1272], ["C", 0.8333, 0.5, 0.1272], ["C", 0.0, 0.8333, 0.1272], ["C", 0.0, 0.3333, 0.1272], ["Si", 0.1667, 0.6667, 0.1696], ["Si", 0.3333, 0.0, 0.1696], ["Si", 0.1667, 0.1667, 0.1696], ["Si", 0.3333, 0.5, 0.1696], ["Si", 0.5, 0.8333, 0.1696], ["Si", 0.5, 0.3333, 0.1696], ["Si", 0.6667, 0.6667, 0.1696], ["Si", 0.8333, 0.0, 0.1696], ["Si", 0.6667, 0.1667, 0.1696], ["Si", 0.8333, 0.5, 0.1696], ["Si", 0.0, 0.8333, 0.1696], ["Si", 0.0, 0.3333, 0.1696], ["C", 1.0, 0.5, 0.1836], ["C", 0.1667, 0.8333, 0.1836], ["C", 0.0, 0.0, 0.1836], ["C", 0.1667, 0.3333, 0.1836], ["C", 0.3333, 0.6667, 0.1836], ["C", 0.3333, 0.1667, 0.1836], ["C", 0.5, 0.5, 0.1836], ["C", 0.6667, 0.8333, 0.1836], ["C", 0.5, 1.0, 0.1836], ["C", 0.6667, 0.3333, 0.1836], ["C", 0.8333, 0.6667, 0.1836], ["C", 0.8333, 0.1667, 0.1836], ["Si", 1.0, 0.5, 0.2262], ["Si", 0.1667, 0.8333, 0.2262], ["Si", 0.0, 0.0, 0.2262], ["Si", 0.1667, 0.3333, 0.2262], ["Si", 0.3333, 0.6667, 0.2262], ["Si", 0.3333, 0.1667, 0.2262], ["Si", 0.5, 0.5, 0.2262], ["Si", 0.6667, 0.8333, 0.2262], ["Si", 0.5, 1.0, 0.2262], ["Si", 0.6667, 0.3333, 0.2262], ["Si", 0.8333, 0.6667, 0.2262], ["Si", 0.8333, 0.1667, 0.2262], ["C", 0.1667, 0.6667, 0.2403], ["C", 0.3333, 0.0, 0.2403], ["C", 0.1667, 0.1667, 0.2403], ["C", 0.3333, 0.5, 0.2403], ["C", 0.5, 0.8333, 0.2403], ["C", 0.5, 0.3333, 0.2403], ["C", 0.6667, 0.6667, 0.2403], ["C", 0.8333, 0.0, 0.2403], ["C", 0.6667, 0.1667, 0.2403], ["C", 0.8333, 0.5, 0.2403], ["C", 0.0, 0.8333, 0.2403], ["C", 0.0, 0.3333, 0.2403], ["H", 0.1667, 0.6667, 0.2644], ["H", 0.3333, 0.0, 0.2644], ["H", 0.1667, 0.1667, 0.2644], ["H", 0.3333, 0.5, 0.2644], ["H", 0.5, 0.8333, 0.2644], ["H", 0.5, 0.3333, 0.2644], ["H", 0.6667, 0.6667, 0.2644], ["H", 0.8333, 0.0, 0.2644], ["H", 0.6667, 0.1667, 0.2644], ["H", 0.8333, 0.5, 0.2644], ["H", 0.0, 0.8333, 0.2644], ["H", 0.0, 0.3333, 0.2644], ["O", 0.1127, 0.8993, 0.881], ["O", 0.3011, 0.8141, 0.9069], ["Y", 0.6787, 0.6415, 0.8102], ["Y", 0.8325, 0.5682, 0.7475], ["O", 0.4967, 0.8709, 0.8477], ["Y", 0.2469, 0.7792, 0.8577], ["O", 0.1571, 0.3245, 0.9638], ["O", 0.8384, 0.0374, 0.8389], ["O", 0.4615, 0.4271, 0.7803], ["O", 0.0067, 0.6581, 0.8466], ["O", 0.2854, 0.8471, 0.8062], ["O", 0.3925, 0.2932, 0.7068], ["O", 0.4648, 0.8895, 0.7534], ["O", 0.8327, 0.178, 0.6528], ["Zr", 0.8266, 0.3432, 0.6811], ["O", 0.0051, 0.5009, 0.9646], ["O", 0.6603, 0.8422, 0.6526], ["O", 0.6536, 0.3242, 0.6538], ["O", 0.6289, 0.1787, 0.7031], ["O", 0.674, 0.9783, 0.8992], ["Zr", 0.48, 0.8749, 0.8006], ["Y", 0.871, 0.0434, 0.9315], ["O", 0.4979, 0.5119, 0.8449], ["Y", 0.3047, 0.461, 0.8147], ["Y", 0.6826, 0.6475, 0.9378], ["O", 0.6178, 0.0904, 0.8007], ["O", 0.492, 0.5019, 0.9638], ["O", 0.3615, 0.2831, 0.9], ["Y", 0.6382, 0.7922, 0.8727], ["O", 0.8381, 0.8322, 0.9043], ["Y", 0.8243, 0.3704, 0.9336], ["O", 0.3282, 0.1672, 0.963], ["O", 0.0441, 0.5814, 0.772], ["O", 0.8331, 0.1852, 0.9614], ["O", 0.8422, 0.6874, 0.6542], ["Y", 0.2575, 0.904, 0.7565], ["Y", 0.2729, 0.2507, 0.7499], ["O", 0.0566, 0.0439, 0.7858], ["O", 0.8331, 0.0568, 0.7652], ["O", 0.5071, 0.6545, 0.9087], ["Zr", 0.6857, 0.6998, 0.6807], ["O", 0.9056, 0.2461, 0.7127], ["Y", 0.3146, 0.4277, 0.9309], ["Y", 0.5687, 0.2763, 0.7948], ["O", 0.0281, 0.8115, 0.7378], ["O", 0.3073, 0.9578, 0.7046], ["Y", 0.0626, 0.8602, 0.6852], ["O", 0.3775, 0.1285, 0.7665], ["Y", 0.518, 0.6239, 0.7463], ["Zr", 0.9098, 0.7037, 0.8816], ["Zr", 0.5245, 0.3796, 0.8734], ["O", 0.1225, 0.3409, 0.7798], ["Y", 0.5, 0.8542, 0.9327], ["Y", 0.1966, 0.0109, 0.9332], ["Y", 0.6913, 0.1262, 0.8547], ["O", 0.1695, 0.4968, 0.9086], ["Zr", 0.4493, 0.1653, 0.6847], ["O", 0.7779, 0.5105, 0.8034], ["Y", 0.3357, 0.4492, 0.6812], ["O", 0.6774, 0.8411, 0.9611], ["O", 0.8502, 0.6656, 0.9644], ["O", 0.1802, 0.5515, 0.8375], ["O", 0.5601, 0.2477, 0.8472], ["O", 0.4903, 0.6871, 0.7955], ["O", 0.1798, 0.8209, 0.652], ["O", 0.1489, 0.3096, 0.6536], ["O", 0.0145, 0.9995, 0.9613], ["O", 0.1354, 0.247, 0.8367], ["Y", 0.0608, 0.4314, 0.7398], ["O", 0.6643, 0.3454, 0.9632], ["O", 0.8322, 0.2806, 0.8889], ["O", 0.9327, 0.5096, 0.7115], ["O", 0.1698, 0.8292, 0.962], ["O", 0.7592, 0.7394, 0.7664], ["O", 0.9771, 0.479, 0.652], ["O", 0.4989, 0.0031, 0.9628], ["O", 0.3263, 0.6621, 0.9619], ["O", 0.8416, 0.8817, 0.7038], ["O", 0.5032, 0.697, 0.7013], ["O", 0.7315, 0.3284, 0.7597], ["Y", 0.9582, 0.1119, 0.6823], ["Zr", 0.9616, 0.1608, 0.802], ["O", 0.7016, 0.5212, 0.896], ["O", 0.9004, 0.3103, 0.8253], ["O", 0.2765, 0.4646, 0.7286], ["Y", 0.4111, 0.8294, 0.6807], ["Y", 0.679, 0.1173, 0.7459], ["Y", 0.0255, 0.0301, 0.8606], ["O", 0.6638, 0.576, 0.7172], ["O", 0.0872, 0.0967, 0.7215], ["O", 0.9755, 0.6014, 0.9104], ["O", 0.492, 0.0107, 0.6521], ["Y", 0.0479, 0.3515, 0.8725], ["O", 0.8111, 0.7652, 0.8473], ["O", 0.3217, 0.6414, 0.6528], ["O", 0.5241, 0.5207, 0.6525], ["Zr", 0.9749, 0.518, 0.8137], ["Zr", 0.1539, 0.6502, 0.9345], ["Zr", 0.9293, 0.9348, 0.7492], ["O", 0.3311, 0.1674, 0.6505], ["O", 0.0169, 0.9908, 0.6518], ["O", 0.0392, 0.1595, 0.8976]]}, "definitions": "The barrier for holes is the channel's valence edge less the insulator's, and that for electrons is the insulator's conduction edge less the channel's. By our own rule, the glass's valence edge passes over one filled level for every 20 anions, which in oxides usually puts it 0.2 to 0.7 eV under the highest, and with nitrogen can put it further. Its conduction edge passes over up to as many empty levels that are spread over fewer than ten atoms.", "notes_on_the_results": {"caveats": ["Half or more of this design's stacks partly crystallised, so its mean barriers aren't those of a wholly amorphous insulator."]}, "run_times": ["r²SCAN and HSE06 on the channel's crystal (8 atoms): 8 s on 16 vCPUs (Intel Xeon).", "melt, quench and vibrations of the glass with PET-MAD, 6 runs (98 atoms): 1,967 to 2,085 s each on 4 vCPUs (AMD EPYC).", "r²SCAN relaxation of the glass in the DFT code, 6 runs (98 atoms): 103 to 769 s each on 16 vCPUs (AMD EPYC, Intel Xeon).", "levels of the glass in the DFT code, once with HSE06 and twice with dielectric-dependent PBE0, 6 runs (98 atoms): 238 to 758 s each on 16 vCPUs (AMD EPYC, Intel Xeon).", "melt and quench of the insulator on the channel with PET-MAD, 10 runs (270 atoms): 672 to 1,290 s each on 16 vCPUs (AMD EPYC, Intel Xeon).", "r²SCAN relaxation of the stack in the DFT code, 10 runs (366 atoms): 202 to 340 s each on 16 vCPUs (Intel Xeon)."]}